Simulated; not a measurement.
{"formula": "LiGdCl4", "space_group": "I4_1/a", "property": "electric field gradients and quadrupole couplings", "method": {"name": "r²SCAN", "program": "dft", "known_error": "In our tests on 74 crystals, none a known magnet or with a U, 83 quadrupole couplings lay typically 10% from the measured ones, but small ones can be far off, and in four salts with nearly degenerate d orbitals Fe's Mössbauer splittings were mostly 1.6 to 3 times too large."}, "notes": ["The gradients are for atoms at rest. Vzz is the tensor's principal value of largest size. A coupling is the size of eQVzz/h, for the isotope's tabulated quadrupole moment Q (Stone, IAEA, INDC(NDS)-0833, 2021).", "Spin–orbit coupling is left out, which can move the gradients at and beside Gd. In our tests it moved some heavy elements' by next to nothing, and Bi's in Bi₂Se₃ by over half.", "The gradient at Gd is less sure than the known error says: in our tests on three metals, Gd's was 0.4 to 1.6 times the measured one.", "The gradients are those of the magnetic state, whose order, uneven filling of the orbitals or slight distortion can give a site a gradient or an asymmetry that the structure's symmetry forbids. Where it makes a site's atoms differ, the largest is given. An NQR line leaves out the hyperfine field of that order, which would split it.", "The remaining notes are on the crystal's structure and ground state.", "The gap of a halide in r²SCAN is typically 25 to 35% too narrow, by our tests.", "r²SCAN can choose the wrong magnetic order, or give one to a crystal that really has none."], "caution": "The crystal's structure or ground state is in some doubt; see the notes after the results.", "structure": {"origin_choice": 2, "cell": {"a": 6.465, "c": 13.201}, "sites": [["Li", "4a", 0, 0.25, 0.125], ["Gd", "4b", 0, 0.25, 0.625], ["Cl", "16f", 0.1702, 0.0322, 0.7952]], "relaxed_in": "r²SCAN", "starting_structure": "a measured one from the Crystallography Open Database"}, "values": {"sites": {"Li": {"Vzz_1e21_V_per_m2": 0.089, "asymmetry": 0.0, "isotope": "7Li", "quadrupole_coupling_size_MHz": 0.087, "highest_NQR_line_MHz": 0.043}, "Gd": {"Vzz_1e21_V_per_m2": -0.56, "asymmetry": 0.0, "isotope": "155Gd", "quadrupole_coupling_size_MHz": 17.3, "highest_NQR_line_MHz": 8.65}, "Cl": {"Vzz_1e21_V_per_m2": -6.24, "asymmetry": 0.5, "Vzz_axis": "at 77° to its shortest bond (to Li)", "isotope": "35Cl", "quadrupole_coupling_size_MHz": 12.3, "highest_NQR_line_MHz": 6.41}}}, "ground_state": {"method": "r²SCAN", "program": "dft", "energy_above_hull_meV_per_atom": 1, "magnetic_order": "ferromagnetic", "kind_of_order_is_decided_in_this_method": false}, "notes_on_the_results": {"notes": ["By Löwdin's projections, Cl's p orbital along the axis of Vzz holds 1.91 electrons, and the two across it 1.81 each on average. These counts move charge from anions to cations, so they compare only between sites with like neighbours, and to about 0.03 electron. In our tests an imbalance of under 0.2 electron followed the gradient poorly.", "The remaining notes are on the crystal's structure and ground state.", "Learned potentials relaxed some other structures of this formula and put them higher, and DFT didn't calculate them, so one may still be lower.", "The magnetic order is undecided, since the lowest states are too close to rank with confidence."]}, "run_times": {"this_property": ["r²SCAN single point with electric field gradients (12 atoms, 128 k-points, spin-polarised): 43 s on 4 vCPUs (AMD EPYC).", "r²SCAN single point (12 atoms, 128 k-points, spin-polarised): 1.8 min on 4 vCPUs (Intel Xeon).", "Together these used 9.9 vCPU-minutes."]}}